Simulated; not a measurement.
{"material": "amorphous SiO₂/largely crystalline HfO₂ with an oxide layer of 50% Nb and 50% Tm", "family": "dipole layers between amorphous silica and largely crystalline hafnia", "design": {"dopant": "Tm", "codopant": "Nb", "share": 50}, "added_cations_1e14_per_cm2": {"Nb": 3.63, "Tm": 3.63}, "method": "Learned potentials made this structure. NEP89 quenched the two films, and PET-MAD relaxed them, and then, with every mass set to 25 u, melted the middle of the stack at 5000 K, held it at 3200 K for 4.5 ps, cooled it to 1400 K in 9 ps and then to 100 K, and relaxed it. r²SCAN in our DFT code at 500 eV (PAW, Γ point, dipole correction) then relaxed it for up to 12 steps, towards 0.12 eV/Å. Atoms tagged 0 stayed where the potentials put them, and those tagged 2 moved as one body. The undoped stacks' and crystalline oxides' values were calculated beforehand in our DFT code, with the same PAW files. A threshold shift is the vacuum step of a blank, which is the same stack with a layer of HfO₂, less this stack's. The learned potential is poor for open 4f shells, so it melted Lu in place of Tm, and only the DFT relaxation tells the two apart. There Tm is trivalent, with its 4f electrons held in the core, so their levels are left out of the gap.", "check_against_measurements": "This method missed its check: for six elements, differences between mean shifts were 0.32 V off, where 0.25 was allowed and predicting no change gives 0.44. That supports a large change's direction, and not its size. The other quantities are unchecked. No measured shift was compared for Nb. No measured shift was compared for Tm.", "limits": "There is no silicon channel, gate metal or fixed charge, and the layer was put at the interface by hand. The potentials have no explicit long-range electrostatics. PET-MAD's energies favour large dipoles more than r²SCAN's do, so it probably exaggerates differences between layers. The slab's free faces can set its gap. The melt's height is fixed by an assumed volume for each oxide, which the added thickness mostly repeats.", "note": "This is one small glass. Its step scatters from glass to glass by 0.6 to 1.2 V, depending on the layer, so only the mean of many is a prediction. A state's shares are as our DFT code divides it among the atoms, and another division would give other shares.", "caution": "Some of these results are doubtful; see the notes after them.", "zero_of_the_shifts": "The blank only adds HfO₂ to HfO₂, which should shift nothing, yet its vacuum step lies 0.26 ± 0.05 V from that of the stack with no layer, for an unknown cause. So the zero of these shifts is unsure by about that much, and those from the blank were mostly more negative than the measured ones. This layer's mean shift is negative from the blank and positive from the stack with no layer, so the calculation doesn't show which way it moves a threshold.", "threshold_shift_of_all_cells_V": {"mean": -0.153, "standard_error": 0.073, "cells": 128, "mean_from_the_stack_with_no_layer": 0.112}, "r2SCAN": {"vacuum_step_hafnia_less_silica_eV": -2.102, "slab_gap_eV": 2.828, "highest_filled_state_shares": {"O": 0.96, "Si": 0.04, "Hf": 0.0, "Tm": 0.01, "Nb": 0.0}, "lowest_empty_state_shares": {"O": 0.32, "Si": 0.01, "Hf": 0.04, "Tm": 0.01, "Nb": 0.62}, "threshold_shift_V": 0.476, "largest_force_left_eV_per_angstrom": 0.272, "dopants": {"Nb": {"effective_coordination_number": 4.53, "oxygen_bond_angstrom": 1.892, "share_of_its_oxygens_on_Si": 0.28, "share_of_its_oxygens_on_Hf": 0.56}, "Tm": {"effective_coordination_number": 5.27, "oxygen_bond_angstrom": 2.2, "share_of_its_oxygens_on_Si": 0.43, "share_of_its_oxygens_on_Hf": 0.43}}, "Si_O_Si_bridges": 41, "oxygens_on_one_Si": 14, "O_O_bonds": 0}, "structure_from_the_learned_potentials": {"cell_angstrom": [10.5, 10.5, 30.0], "elements": "O Si O O O O O O O O O O O Si Si Si O O Si Si O O O O Si Si O Si Si O Si O Si O O O O Si O Si Si O O O Si O O O O O Si O O O O O O O Si O Si O Si O O Si Si Si Si O O O O Hf O O O Hf O O O Hf O O Hf O O Hf Hf O O Hf O O O O Hf O O O O Hf Hf O Hf O Hf Hf O Hf O O O Hf O O Hf O O Hf O O O Hf Hf O Hf O O O O Hf Hf O O Hf O O O O O Hf O O O Tm O O Tm O O O O O Tm Nb O Nb O Nb O O O O O Nb O Tm", "tags": "100110001110111100110010000011100110110001111101011010011110000111001100121121222111221122211111122121222221211212221121221121112212211221112221111111111111111111111111", "positions_angstrom": [[7.724, 8.849, 12.501], [8.002, 7.991, 6.345], [7.133, 3.147, 7.716], [7.909, 6.565, 9.785], [1.634, 6.49, 11.139], [8.863, 3.274, 5.808], [6.727, 7.056, 5.958], [1.797, 2.548, 8.795], [10.235, 7.828, 12.376], [7.861, 10.046, 16.32], [4.452, 7.085, 12.34], [3.029, 1.208, 6.881], [7.12, 0.789, 12.402], [6.459, 9.881, 12.044], [3.963, 4.072, 14.587], [9.182, 4.297, 17.612], [7.755, 9.486, 5.683], [6.931, 1.698, 5.459], [5.414, 5.815, 12.5], [3.838, 8.552, 12.289], [6.109, 5.636, 8.091], [7.339, 0.576, 7.82], [0.527, 4.463, 9.796], [2.779, 5.827, 8.697], [5.842, 5.8, 6.504], [6.678, 1.872, 8.586], [9.803, 2.257, 8.264], [6.895, 0.259, 6.261], [4.823, 9.048, 9.725], [3.319, 2.678, 14.215], [1.247, 7.254, 12.504], [10.271, 7.116, 8.476], [10.006, 3.238, 6.945], [7.248, 5.231, 20.14], [5.088, 2.064, 11.524], [5.298, 10.439, 6.263], [5.906, 5.477, 10.962], [6.658, 2.185, 11.625], [10.113, 4.796, 7.391], [2.876, 5.554, 7.097], [8.895, 7.682, 9.135], [7.209, 2.117, 10.079], [7.269, 3.352, 12.54], [6.092, 9.794, 10.462], [9.272, 8.992, 11.832], [0.375, 1.892, 13.503], [8.03, 8.326, 7.93], [2.875, 4.201, 10.872], [1.516, 6.285, 6.512], [5.1, 9.466, 12.88], [0.483, 1.138, 12.018], [4.183, 9.732, 8.429], [5.434, 10.427, 18.498], [0.881, 2.665, 6.296], [4.234, 6.1, 6.373], [9.179, 8.824, 10.232], [2.342, 8.412, 12.916], [3.604, 9.019, 10.774], [1.984, 5.237, 10.09], [3.01, 3.944, 6.904], [10.464, 6.344, 7.052], [6.355, 4.455, 5.689], [4.367, 0.51, 7.467], [1.078, 6.379, 13.909], [10.411, 2.104, 10.832], [6.313, 6.266, 9.58], [2.219, 2.569, 7.215], [7.271, 3.165, 6.103], [0.338, 2.854, 9.475], [5.383, 7.578, 9.452], [9.401, 7.14, 6.046], [5.075, 1.674, 8.369], [5.258, 5.424, 18.024], [9.188, 10.115, 24.113], [10.489, 4.685, 16.676], [2.271, 7.998, 18.974], [5.688, 8.651, 22.719], [9.14, 4.092, 20.561], [2.188, 0.874, 22.533], [2.189, 3.4, 22.721], [7.438, 0.908, 24.489], [3.915, 6.749, 19.187], [2.002, 2.931, 19.056], [7.476, 7.905, 20.845], [7.437, 7.533, 23.009], [3.936, 6.159, 24.48], [3.998, 5.18, 20.443], [0.457, 1.392, 19.195], [2.188, 10.116, 24.114], [3.939, 8.967, 24.54], [9.186, 0.869, 22.53], [5.736, 9.371, 20.44], [5.465, 9.154, 15.643], [9.238, 8.078, 19.019], [0.508, 7.92, 20.864], [7.518, 2.902, 21.011], [9.411, 8.993, 17.053], [3.938, 0.909, 24.484], [2.188, 8.65, 22.722], [4.003, 10.376, 20.651], [5.689, 6.126, 22.528], [2.204, 4.156, 20.606], [3.938, 2.284, 23.014], [9.188, 3.394, 22.724], [5.688, 4.868, 24.11], [7.435, 3.719, 24.539], [3.936, 7.535, 23.011], [9.13, 9.502, 20.538], [7.437, 8.967, 24.536], [2.057, 3.939, 17.136], [0.461, 5.205, 20.504], [0.439, 3.716, 24.539], [5.642, 7.85, 18.997], [5.689, 10.118, 24.113], [9.19, 8.646, 22.721], [0.435, 6.157, 24.489], [7.473, 6.91, 18.976], [3.921, 2.731, 20.934], [9.191, 6.118, 22.528], [2.211, 9.411, 20.501], [2.182, 6.123, 22.53], [3.939, 3.718, 24.539], [0.279, 2.669, 20.904], [0.538, 6.806, 19.144], [0.438, 7.529, 23.014], [2.188, 5.478, 18.576], [5.762, 3.976, 20.671], [9.941, 10.401, 12.185], [0.439, 8.966, 24.541], [7.437, 6.16, 24.48], [6.018, 1.79, 16.385], [2.188, 4.867, 24.112], [7.437, 2.282, 23.015], [9.487, 3.1, 18.708], [5.795, 2.859, 19.015], [0.438, 2.281, 23.013], [5.688, 3.401, 22.719], [7.414, 10.41, 20.43], [9.62, 10.497, 18.544], [3.912, 7.855, 20.906], [5.691, 0.875, 22.532], [9.188, 4.866, 24.113], [0.436, 0.906, 24.485], [9.212, 5.554, 18.709], [2.019, 0.901, 11.774], [3.921, 1.491, 19.139], [7.708, 7.491, 17.021], [9.312, 8.012, 15.049], [7.084, 7.848, 14.928], [8.832, 2.353, 15.371], [0.415, 10.481, 20.726], [5.448, 4.128, 15.362], [6.519, 6.151, 13.664], [3.867, 3.032, 17.339], [7.493, 3.902, 14.473], [5.661, 3.735, 17.304], [4.41, 4.679, 13.124], [10.299, 6.444, 15.295], [8.942, 5.422, 14.708], [6.123, 10.491, 16.729], [0.987, 2.232, 16.752], [0.273, 7.334, 17.058], [10.47, 10.29, 15.824], [2.921, 4.857, 15.593], [2.125, 0.305, 18.929], [10.439, 1.544, 15.303], [7.683, 4.202, 16.994], [3.259, 2.575, 12.076]]}, "structure_after_r2SCAN": {"cell_angstrom": [10.5, 10.5, 30.0], "elements": "O Si O O O O O O O O O O O Si Si Si O O Si Si O O O O Si Si O Si Si O Si O Si O O O O Si O Si Si O O O Si O O O O O Si O O O O O O O Si O Si O Si O O Si Si Si Si O O O O Hf O O O Hf O O O Hf O O Hf O O Hf Hf O O Hf O O O O Hf O O O O Hf Hf O Hf O Hf Hf O Hf O O O Hf O O Hf O O Hf O O O Hf Hf O Hf O O O O Hf Hf O O Hf O O O O O Hf O O O Tm O O Tm O O O O O Tm Nb O Nb O Nb O O O O O Nb O Tm", "tags": "100110001110111100110010000011100110110001111101011010011110000111001100121121222111221122211111122121222221211212221121221121112212211221112221111111111111111111111111", "positions_angstrom": [[7.814, 8.844, 12.478], [8.002, 7.991, 6.345], [7.133, 3.147, 7.716], [7.926, 6.574, 9.819], [1.707, 6.529, 11.015], [8.863, 3.274, 5.808], [6.727, 7.056, 5.958], [1.797, 2.548, 8.795], [10.297, 7.789, 12.286], [8.282, 10.279, 16.618], [4.673, 7.153, 12.41], [3.029, 1.208, 6.881], [7.176, 0.767, 12.401], [6.481, 9.875, 12.058], [4.168, 4.369, 14.64], [9.582, 4.186, 17.358], [7.755, 9.486, 5.683], [6.931, 1.698, 5.459], [5.515, 5.792, 12.385], [3.906, 8.548, 12.274], [6.109, 5.636, 8.091], [7.339, 0.576, 7.82], [0.529, 4.453, 9.804], [2.779, 5.827, 8.697], [5.842, 5.8, 6.504], [6.678, 1.872, 8.586], [9.803, 2.257, 8.264], [6.895, 0.259, 6.261], [4.855, 9.046, 9.705], [3.219, 3.059, 14.536], [1.323, 7.233, 12.39], [10.271, 7.116, 8.476], [10.006, 3.238, 6.945], [7.752, 5.181, 20.005], [5.128, 2.19, 11.798], [5.298, 10.439, 6.263], [5.857, 5.425, 10.842], [6.707, 2.174, 11.65], [10.113, 4.796, 7.391], [2.876, 5.554, 7.097], [8.895, 7.682, 9.135], [7.155, 2.073, 10.09], [7.497, 3.326, 12.415], [6.107, 9.794, 10.478], [9.365, 9.006, 11.781], [0.832, 1.891, 13.328], [8.03, 8.326, 7.93], [2.849, 4.182, 10.919], [1.516, 6.285, 6.512], [5.072, 9.571, 12.846], [0.689, 1.068, 11.876], [4.183, 9.732, 8.429], [5.719, 10.343, 18.132], [0.881, 2.665, 6.296], [4.234, 6.1, 6.373], [9.205, 8.863, 10.194], [2.407, 8.363, 12.891], [3.639, 8.907, 10.742], [2.002, 5.207, 10.058], [3.01, 3.944, 6.904], [10.464, 6.344, 7.052], [6.355, 4.455, 5.689], [4.367, 0.51, 7.467], [1.233, 6.212, 13.696], [10.471, 2.044, 10.798], [6.34, 6.279, 9.539], [2.219, 2.569, 7.215], [7.271, 3.165, 6.103], [0.345, 2.849, 9.458], [5.454, 7.606, 9.399], [9.401, 7.14, 6.046], [5.075, 1.674, 8.369], [5.856, 5.214, 18.101], [9.603, 10.13, 23.836], [10.841, 4.583, 16.356], [2.672, 7.886, 18.731], [6.102, 8.666, 22.443], [9.535, 4.044, 20.313], [2.603, 0.889, 22.256], [2.603, 3.414, 22.445], [7.853, 0.923, 24.212], [4.322, 6.646, 18.967], [2.42, 2.839, 18.785], [7.846, 7.86, 20.577], [7.852, 7.548, 22.733], [4.351, 6.174, 24.204], [4.378, 5.138, 20.276], [0.884, 1.331, 18.962], [2.603, 10.131, 23.838], [4.354, 8.982, 24.264], [9.601, 0.884, 22.253], [6.14, 9.3, 20.131], [6.218, 9.108, 15.266], [9.632, 7.971, 18.806], [0.912, 7.889, 20.604], [7.923, 2.836, 20.734], [9.753, 8.937, 16.866], [4.353, 0.924, 24.208], [2.603, 8.664, 22.445], [4.417, 10.313, 20.402], [6.103, 6.14, 22.251], [2.586, 4.097, 20.318], [4.352, 2.299, 22.737], [9.602, 3.409, 22.448], [6.103, 4.883, 23.833], [7.85, 3.734, 24.263], [4.351, 7.55, 22.734], [9.562, 9.456, 20.27], [7.852, 8.982, 24.26], [2.468, 3.818, 16.868], [0.83, 5.162, 20.275], [0.854, 3.731, 24.263], [6.027, 7.765, 18.709], [6.104, 10.132, 23.836], [9.604, 8.661, 22.445], [0.85, 6.172, 24.213], [7.854, 6.823, 18.743], [4.336, 2.696, 20.649], [9.606, 6.133, 22.252], [2.615, 9.343, 20.231], [2.597, 6.138, 22.254], [4.353, 3.733, 24.262], [0.734, 2.634, 20.649], [0.937, 6.734, 18.914], [0.852, 7.544, 22.738], [2.569, 5.34, 18.393], [6.178, 3.923, 20.326], [10.119, 10.369, 12.176], [0.853, 8.98, 24.264], [7.852, 6.175, 24.204], [6.445, 1.845, 16.016], [2.602, 4.882, 23.836], [7.852, 2.296, 22.738], [9.901, 3.016, 18.464], [6.251, 2.637, 18.775], [0.853, 2.296, 22.737], [6.102, 3.416, 22.442], [7.816, 10.335, 20.096], [10.134, 10.363, 18.371], [4.334, 7.806, 20.631], [6.105, 0.89, 22.256], [9.603, 4.881, 23.836], [0.85, 0.921, 24.208], [9.604, 5.468, 18.402], [2.216, 0.847, 11.544], [4.298, 1.409, 18.9], [8.134, 7.494, 16.813], [9.739, 8.039, 14.886], [7.598, 7.542, 14.598], [9.216, 2.374, 15.11], [0.849, 10.439, 20.534], [5.713, 4.248, 15.26], [6.768, 5.953, 13.402], [4.278, 2.972, 17.14], [7.747, 3.918, 14.316], [6.113, 3.56, 17.107], [4.464, 4.738, 13.084], [10.608, 6.395, 15.182], [8.998, 5.631, 14.711], [6.527, 10.5, 16.431], [1.303, 2.12, 16.63], [0.676, 7.261, 16.848], [10.733, 10.276, 15.574], [3.351, 5.277, 15.715], [2.525, 0.207, 18.676], [10.8, 1.528, 15.116], [8.07, 4.069, 16.776], [3.221, 2.647, 12.242]]}, "notes_on_the_results": {"known_limit": "Where our DFT code holds a lanthanide's 4f shell in the core, it uses pslibrary's PAW files with an added f projector. That projector was set by agreement with VASP, so a repeat in VASP isn't wholly independent. "}, "run_times": ["melt and quench of 2 cells with the learned potential PET-MAD, 64 runs (168 atoms): 2,195 to 6,364 s each on 4 vCPUs (AMD EPYC, Intel Xeon).", "r²SCAN relaxation in our DFT code, 128 runs (168 atoms): 156 to 834 s each on 16 vCPUs (AMD EPYC, Intel Xeon).", "HSE06 single point in our DFT code, 4 runs (168 atoms): 662 to 961 s each on 16 vCPUs (AMD EPYC)."]}